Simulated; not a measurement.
{"formula": "SrSO4", "space_group": "Pnma", "property": "Seebeck coefficient against doping and temperature", "of": {"carriers": "electrons"}, "method": {"name": "Boltzmann equation at a constant relaxation time, on HSE06's bands with spin–orbit coupling, as our own script fitted them to its levels and r²SCAN's", "program": "The DFT code and BoltzTraP2 26.3.1", "known_error": "In our only tests with gaps over 1 eV in r²SCAN, on three oxides and TiCoSb, whose gaps reach 2.2 eV, it fell short of all 14 measured coefficients, typically by a third. Our checks add no k-points between the lines that a note describes, so a value can occasionally be off by several times what they show, above all where many bands cross near an edge, as in a supercell."}, "notes": ["Each mass is that of one parabolic band with as many electrons and the same conductivity or Seebeck coefficient.", "The values without an axis are for grains of all orientations side by side.", "While one sign of carrier conducts, the coefficient depends on how the relaxation time changes with energy, and not on its length. The second set of values has scattering in proportion to the density of states, which in doped crystals missed measurements by more, nearly always falling short, and sometimes had the wrong sign.", "The highest power factor is sought among the dopings of 10¹⁷ to 10²¹ per cm³ that give the coefficient the carriers' own sign, and leave the Fermi level within 0.5 eV of the gap.", "Doping only moves the Fermi level in the static crystal's bands, which is crude at 10²¹ per cm³. Phonon drag and polarons are left out, and whether the crystal can be so doped or so heated isn't calculated.", "The remaining notes are on the crystal's structure and ground state.", "The gap in r²SCAN is typically 20 to 30% too narrow, by our tests."], "caution": "Some of these results are doubtful; see the notes after them.", "values": {"net_doping_per_cm3": [1e+18, 1e+19, 1e+20, 1e+21], "seebeck_coefficient_microvolt_per_K": {"300 K": [-399, -208, -66, null], "600 K": [-489, -293, -120, null], "900 K": [-542, -345, -161, null]}, "seebeck_coefficient_with_scattering_by_density_of_states_microvolt_per_K": {"300 K": [-355, -168, -42, null], "600 K": [-442, -248, -84, null], "900 K": [-492, -296, -118, null]}, "seebeck_coefficient_by_axis_microvolt_per_K": {"a": {"300 K": [-399, -208, -66, null], "600 K": [-489, -293, -120, null], "900 K": [-542, -345, -162, null]}, "b": {"300 K": [-399, -209, -66, null], "600 K": [-490, -294, -122, null], "900 K": [-544, -347, -164, null]}, "c": {"300 K": [-398, -207, -65, null], "600 K": [-487, -292, -118, null], "900 K": [-539, -342, -158, null]}}, "conductivity_over_relaxation_time_1e18_per_ohm_m_s": {"300 K": [0.058, 0.58, 5.6, null], "600 K": [0.057, 0.56, 5.4, null], "900 K": [0.055, 0.55, 5.3, null]}, "conductivity_over_relaxation_time_by_axis_1e18_per_ohm_m_s": {"a": {"300 K": [0.059, 0.59, 5.6, null], "600 K": [0.057, 0.57, 5.5, null], "900 K": [0.056, 0.55, 5.4, null]}, "b": {"300 K": [0.06, 0.59, 5.8, null], "600 K": [0.058, 0.58, 5.7, null], "900 K": [0.057, 0.57, 5.6, null]}, "c": {"300 K": [0.056, 0.55, 5.3, null], "600 K": [0.054, 0.54, 5.1, null], "900 K": [0.052, 0.52, 5.0, null]}}, "fermi_level_above_the_conduction_band_bottom_eV": {"300 K": [-0.05, 0.02, 0.16, null], "600 K": [-0.16, -0.04, 0.14, null], "900 K": [-0.29, -0.11, 0.12, null]}, "conductivity_mass_in_electron_masses": {"300 K": [0.49, 0.49, 0.51, null], "600 K": [0.5, 0.5, 0.52, null], "900 K": [0.51, 0.52, 0.53, null]}, "seebeck_mass_in_electron_masses": {"300 K": [0.48, 0.48, 0.48, null], "600 K": [0.48, 0.48, 0.49, null], "900 K": [0.48, 0.48, 0.49, null]}, "highest_power_factor_over_relaxation_time_1e10_W_per_m_K2_s": {"300 K": 2.9, "600 K": 7.9, "900 K": 14}, "doping_at_that_power_factor_per_cm3": {"300 K": 3e+19, "600 K": 8e+19, "900 K": 1e+20}, "seebeck_coefficient_at_that_power_factor_microvolt_per_K": {"300 K": -131, "600 K": -135, "900 K": -140}, "gap_of_these_bands_eV": 8.09}, "structure": {"cell": {"a": 8.361, "b": 5.353, "c": 6.883}, "sites": [["Sr", "4c", 0.1838, 0.25, 0.1572], ["S", "4c", 0.0629, 0.25, 0.6842], ["O", "4c", 0.1952, 0.25, 0.542], ["O", "4c", 0.4057, 0.25, 0.9095], ["O", "8d", 0.0781, 0.0249, 0.8104]], "relaxed_in": "r²SCAN", "starting_structure": "a measured one from the Crystallography Open Database"}, "ground_state": {"method": "r²SCAN", "program": "dft", "energy_above_hull_meV_per_atom": 0, "magnetic_order": "none"}, "notes_on_the_results": {"notes": ["The bands are r²SCAN's, corrected by a fit to HSE06's own levels at 36 k-points. Near the edges the fit misses a point that is left out of it by about 1 meV, on average.", "The bands have a gap of 8.09 eV, against a gap of 6.99 eV in r²SCAN with spin–orbit coupling.", "Within 0.3 eV of their bottom, the conduction bands have minima at Γ (one valley).", "The sums count the calculated bands' states within 1.2 eV of the band edges, with BoltzTraP2's limit on the Fermi function's argument (fd._FD_XMAX) set to 60. For the second set, our script finds the mean squared velocity at each energy in bins of 0.005 meV, on up to eight randomly shifted k-meshes.", "BoltzTraP2 interpolated the bands from 281 k-points that symmetry leaves distinct, and misses further points near the edges by about 2 meV. The crystal's lattice planes lie up to 8.4 Å apart, so each k-point near a band edge was put on a line of 12 across the zone, at right angles to those planes. As a check, the sums were repeated with lines of half as many, and with a Fourier series that is smoother from one line to the next, each time with other random shifts. That changes the given tables of Seebeck coefficients and conductivities by 4% or less, with a coefficient's size taken as at least 86 μV/K and at most 500.", "A null Seebeck coefficient at one doping is where the Fermi level would lie over 0.5 eV beyond the gap, which wasn't calculated."]}, "run_times": {"this_property": ["r²SCAN+SOC single point with band energies, 7 runs (24 atoms, 36 k-points): from 20 s (bands at 6 k-points) to 1.9 min (bands at 62 k-points) on 16 vCPUs, summing to 6.0 min.", "Gaussian-process model of a hybrid's correction to the bands, 3 runs: 2 to 4 s each on 4 vCPUs (AMD EPYC), summing to 8 s.", "HSE06+SOC single point with band energies, 2 runs (24 atoms, 12 k-points, light settings): 3.6 min (bands at 12 k-points) and 4.5 min (bands at 18 k-points) on 16 vCPUs (AMD EPYC).", "BoltzTraP2, band interpolation and Boltzmann transport, 3 runs (24 atoms, 15 bands): from 30 s (281 irreducible k-points) to 35 s (194 irreducible k-points) on 4 vCPUs (AMD EPYC), summing to 97 s.", "BoltzTraP2, band interpolation and search for valleys (24 atoms, 15 bands, 101 irreducible k-points): 2 s on 4 vCPUs (AMD EPYC).", "Together these used 3.9 vCPU-hours."]}}